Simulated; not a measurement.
{"formula": "Mg2SnSiP4", "space_group": "I-4", "property": "band gap's change with temperature", "method": {"name": "the non-adiabatic theory of Allen, Heine and Cardona, with r²SCAN's electrons and harmonic phonons from displaced atoms in a supercell, and a learned potential's thermal expansion", "program": "VASP 6.6.1, with our DFT code for the Born charges, the electronic permittivity and the expansion's effect on the gap; UPET 0.3.1 for the learned potentials; phonopy 4.13.0 to test the phonons; and our own scripts for the force constants, the longest polar waves, Fröhlich's estimate and the expansion", "known_error": "In our tests on tetrahedral group IV, III–V and II–VI semiconductors, 12 slopes near 300 K were typically 12% off measurement, mostly too gentle, and 15 zero-point shifts 40% off (most against the values in Miglio et al., arXiv:2011.12765), mostly too large in size, but other crystals may err far more: in LiH the method missed nearly all of the gap's measured fall from 0 to 300 K."}, "notes": ["Each shift, and each change of the cell, is from the static crystal, whose atoms are at rest. A band edge's shift is positive upward in energy. The edges' wave vectors are the ground state's, and a real or warm crystal may order its valleys otherwise. Excitons, spin–orbit coupling and the phonons' anharmonicity are left out.", "The thermal expansion is by the quasi-harmonic approximation to first order, in the learned potential PET-OMAD, on a structure that the potential relaxed and DFT didn't. Its strains are put on the cell that is given, and DFT gives their effect on the gap.", "Such potentials' expansions are typically 10 to 20% off measurement, and sometimes far more, and they often err on which axis expands more.", "The phonons were calculated in one supercell, of 64 atoms and with one wave vector for its electrons, and interpolated to a mesh of 20×20×20, with a correction for longer polar waves.", "The interpolation has the atoms' dipoles but not their quadrupoles, which overstates the piezoelectric coupling to sound, and can steepen the gap's fall by a few hundredths of a meV/K.", "The real gap of some compounds of divalent Sn widens with warming. If this is such a crystal, even the slope's sign may be wrong. After our tests, and with our DFT code, this method gave PbTe +0.03 meV/K in all and −0.08 at a fixed lattice, against a measured +0.3 to +0.5 (quoted in arXiv:1809.02643).", "Fröhlich's binding, αħω, is what the field of the polar phonons alone would give a carrier at its band edge, and is only for comparison. Its mass is the square of the mean of √m over directions and over the edge's bands, a polar phonon's energy from the edge.", "The gap at 300 K is the ground state's gap without spin–orbit coupling plus the shift, so it has that gap's error.", "The remaining notes are on the crystal's structure and ground state.", "The gap in r²SCAN is typically 20 to 30% too narrow, by our tests."], "caution": "Some of these results are doubtful; see the notes after them.", "structure": {"cell": {"a": 5.8, "c": 10.888}, "sites": [["Mg", "2a", 0, 0, 0], ["Mg", "2c", 0, 0.5, 0.25], ["Sn", "2b", 0, 0, 0.5], ["Si", "2d", 0, 0.5, 0.75], ["P", "8g", 0.2287, 0.273, 0.8661]], "relaxed_in": "r²SCAN", "starting_structure": "a calculated one from the Open Quantum Materials Database"}, "values": {"slope_at_300_K_meV_per_K": -0.43, "zero_point_shift_meV": -87, "shift_at_300_K_meV": -175, "change_from_0_to_300_K_meV": -88, "band_gap_at_300_K_in_r²SCAN_eV": 1.8, "by_vibrations_at_a_fixed_lattice": {"slope_at_300_K_meV_per_K": -0.44, "zero_point_shift_meV": -92, "shift_at_300_K_meV": -179}, "by_thermal_expansion": {"slope_at_300_K_meV_per_K": 0.0, "zero_point_shift_meV": 4, "shift_at_300_K_meV": 4}, "valence_edge_at_a_fixed_lattice": {"at": "Γ", "slope_at_300_K_meV_per_K": 0.23, "zero_point_shift_meV": 50, "shift_at_300_K_meV": 96}, "conduction_edge_at_a_fixed_lattice": {"at": "Γ", "slope_at_300_K_meV_per_K": -0.2, "zero_point_shift_meV": -42, "shift_at_300_K_meV": -83}, "frohlich_coupling": {"hole": 0.47, "electron": 0.36}, "frohlich_binding_meV": {"hole": 23, "electron": 17}, "frohlich_mass_m_e": {"hole": 0.83, "electron": 0.48}, "mean_electronic_permittivity": 8.0, "mean_static_permittivity": 10.5, "mean_polar_phonon_meV": 48, "mean_phonon_meV": 33, "rms_displacement_along_one_axis_pm": {"Mg": {"0 K": 6.0, "300 K": 10.7}, "Si": {"0 K": 4.9, "300 K": 8.5}, "P": {"0 K": 5.1, "300 K": 9.2}, "Sn": {"0 K": 3.8, "300 K": 9.0}}, "volume_change_in_a_learned_potential_percent": {"0 K": 0.58, "300 K": 0.78}, "axes_change_at_300_K_in_a_learned_potential_percent": {"a": 0.31, "c": 0.15}}, "ground_state": {"method": "r²SCAN", "program": "our DFT code", "energy_above_hull_meV_per_atom": 4, "band_gap_eV": 1.97, "band_gap_with_spin_orbit_eV": 1.96, "magnetic_order": "none"}, "notes_on_the_results": {"notes": ["A second learned potential, PET-MAD, gives its own expansion, likewise of a structure that it relaxed, which moves the gap by +8 meV at 0 K and +14 meV at 300 K, with a slope of +0.030 meV/K.", "Halving that mesh moves the shifts at 0 and 300 K by 2 and 2 meV, and the slope by 0.02 meV/K.", "Another valley lies close to the conduction edge, and may shift differently.", "In VASP's runs for the vibrations, the gap between the wave vectors of the ground state's edges is 1.97 eV before any shift."]}, "run_times": {"this_property": ["Our DFT code, r²SCAN single point, 8 runs (8 atoms): from 8 s (75 k-points) to 14 s (200 k-points) on 4 vCPUs (AMD EPYC), summing to 99 s.", "Our DFT code, r²SCAN DFPT permittivity and Born charges with their ground state (8 atoms, 75 k-points, further k-points of its own for the field's response): 15 s on 16 vCPUs (AMD EPYC).", "The learned potential PET-OMAD, relaxation, and quasi-harmonic phonons in supercells (8-atom unit cell): 81 s on 4 vCPUs (Intel Xeon).", "Our DFT code, r²SCAN single point with band energies, 10 runs (8 atoms, 4×4×4 k-mesh): from 7 s (bands at 3 k-points) to 16 s (bands at 44 k-points) on 4 vCPUs (AMD EPYC), summing to 1.9 min.", "The learned potential PET-MAD, relaxation, and quasi-harmonic phonons in supercells (8-atom unit cell): 2.0 min on 4 vCPUs (Intel Xeon)."]}}